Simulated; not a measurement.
{"formula": "Sr2Mg6RhIr", "space_group": "Fm-3m", "property": "Bader charges", "method": {"name": "r²SCAN, with Bader's analysis of the density", "program": "our DFT code", "known_error": "In our tests on over 100 crystals, our DFT code's and VASP's mean charges of an element differed by 0.01 e in the median, and by about 0.3 e at most, in perchlorates, where our DFT code's match a calculation with all the electrons."}, "notes": ["A Bader charge is not an oxidation state: in a salt it's usually smaller, and in an alloy it also counts how the atoms share the space.", "Our own script averages the atoms' charges, and gives any maximum of the density on a bond between two like atoms of a non-metal or metalloid to those atoms.", "Electrons between the atoms, as in an electride, count as an atom's unless the density has a maximum there.", "The values leave out spin–orbit coupling."], "structure": {"cell": {"a": 10.105}, "sites": [["Sr", "8c", 0.25, 0.25, 0.25], ["Mg", "24e", 0.2492, 0, 0], ["Rh", "4a", 0, 0, 0], ["Ir", "4b", 0.5, 0.5, 0.5]], "relaxed_in": "r²SCAN", "starting_structure": "a calculated one from the Alexandria database"}, "values": {"mean_charges_e": {"Sr": 1.29, "Mg": 1.22, "Rh": -4.86, "Ir": -5.01}, "mean_basin_volumes_Å3": {"Sr": 23.9, "Mg": 11.8, "Rh": 68.9, "Ir": 70.7}}, "ground_state": {"method": "r²SCAN", "program": "our DFT code", "energy_above_hull_meV_per_atom": 36, "magnetic_order": "none"}, "run_times": {"this_property": ["Our DFT code, r²SCAN single point with Bader charges (10 atoms, 7×7×7 k-mesh): 14 s on 4 vCPUs (AMD EPYC)."]}}